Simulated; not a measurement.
{"formula": "LaIrC", "space_group": "P4_2/mmc", "property": "relaxed structure and formation energy", "method": {"name": "r²SCAN", "program": "dft", "known_error": "On alloys and other crystals with few anions or none in our tests, it missed measured formation enthalpies by 0.05 eV per atom and volumes by 1.5% on average. Its competing phases and elements may have used any of our builds. Put on one zero, their energies agreed within 0.13 meV per atom in nine of ten, but about one magnetic run in fifty ended in another state."}, "notes": ["A learned potential took the relaxation's first steps, and DFT finished it. No distortion of lower symmetry was looked for, except any that an order of spins or orbitals brings, so the crystal may be unstable against one.", "The values with spin–orbit coupling rest on a further run, with no atom moved. All the others leave it out.", "The hull is built from a list of measured and predicted phases of these elements, in the same method. Most of those were relaxed by a learned potential and then loosely by DFT, which in a few left the potential's cell as it was.", "In our tests the cohesive energies of 22 transition metals missed by 0.4 eV per atom on average, and a compound carries its elements' errors in proportion.", "The states at the Fermi level are averaged over about 0.1 eV.", "The formation energy is relative to double hcp La, fcc Ir and graphite.", "Our list of phases has no other structure of this formula, so none was compared."], "structure": {"cell": {"a": 3.855, "c": 7.719}, "sites": [["La", "2e", 0, 0, 0.25], ["Ir", "2b", 0.5, 0.5, 0], ["C", "2c", 0, 0.5, 0]], "relaxed_in": "r²SCAN", "before_relaxation": {"source": "a calculated one, made by putting other elements into a structure from the Materials Project or the Crystallography Open Database and relaxing it with the learned potential PET-OMat", "space_group": "P4_2/mmc", "cell": {"a": 3.88, "c": 7.649}, "sites": [["La", "2e", 0, 0, 0.25], ["Ir", "2b", 0.5, 0.5, 0], ["C", "2c", 0, 0.5, 0]]}}, "values": {"formation_energy_eV_per_atom": -0.562, "energy_above_hull_meV_per_atom": 0, "cohesive_energy_eV_per_atom": 6.79, "band_gap_eV": 0.0, "states_at_fermi_level_per_eV_per_atom": 0.35, "unenhanced_sommerfeld_coefficient_mJ_per_K2_per_mol_of_atoms": 0.83, "density_g_per_cm3": 9.94, "volume_Å3_per_atom": 19.12, "magnetic_order": "none", "formation_energy_with_spin_orbit_eV_per_atom": -0.559, "band_gap_with_spin_orbit_eV": 0.0, "states_at_fermi_level_with_spin_orbit_per_eV_per_atom": 0.37, "dimensions_of_bonding": 3, "is_polar": false, "nearest_neighbours_Å": {"Ir–C": 1.93, "La–C": 2.73}, "neighbours": {"La": "4 C at 2.73 Å, 8 Ir at 3.34 Å and 6 La (4 at 3.85 and 2 at 3.86 Å) [LaC₄ tetrahedron, angles 90 to 120°]", "Ir": "2 C at 1.93 Å (180° apart) and 8 La at 3.34 Å", "C": "2 Ir at 1.93 Å (180° apart) and 4 La at 2.73 Å [CIr₂La₄ octahedron]"}, "shortest_distances_of_other_pairs_Å": {"Ir–Ir": 3.85}, "lowest_mixture_of_other_formulas": [{"formula": "LaC4", "space_group": "C2/m", "share_of_atoms": 0.417, "formation_energy_eV_per_atom": -0.221, "structure_is_from": "our own calculations"}, {"formula": "LaIr", "space_group": "P6_3/mmc", "share_of_atoms": 0.333, "formation_energy_eV_per_atom": -0.8, "structure_is_from": "Alexandria"}, {"formula": "LaIr2", "space_group": "Fd-3m", "share_of_atoms": 0.25, "formation_energy_eV_per_atom": -0.781, "structure_is_from": "the Materials Project"}], "energy_above_that_mixture_meV_per_atom": -8}, "notes_on_the_results": {"notes": ["Through its 4 C, La shares edges with 2 La, and corners with 8 La (La–C–La 90 to 180°). That count leaves out Ir.", "The relaxed crystal is itself among the listed phases, one from our own calculations.", "No lower state came from starting with parallel spins."]}, "run_times": {"relaxation_and_ground_state": ["r²SCAN single point, 5 runs (6 atoms): from 9 s (294 k-points, light settings) to 20 s (810 k-points) on 4 vCPUs (AMD EPYC), summing to 68 s.", "r²SCAN relaxation (6 atoms, 384 k-points, 5 steps): 16 s on 4 vCPUs (AMD EPYC).", "r²SCAN relaxation (6 atoms, 810 k-points, 5 steps): 12 s on 16 vCPUs (AMD EPYC).", "r²SCAN single point with band energies (6 atoms, 384 k-points, bands at 175 k-points): 21 s on 4 vCPUs (AMD EPYC).", "r²SCAN single point with density of states (6 atoms, 216 k-points, 1,728-point k-mesh for the density of states): 15 s on 4 vCPUs (AMD EPYC).", "r²SCAN+SOC single point with density of states (6 atoms, 216 k-points, 1,728-point k-mesh for the density of states): 15 s on 16 vCPUs (AMD EPYC).", "Together these used 15 vCPU-minutes."]}}